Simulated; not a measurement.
{"formula": "Co3NiSi8", "space_group": "Pm-3m", "property": "dilute substitutional solute", "of": {"solute": "In"}, "method": {"name": "r²SCAN supercell, relaxed in a fixed cell and corrected for its strain", "program": "dft", "known_error": "In pure non-magnetic metals, plain r²SCAN missed 22 measured heats of solution by 0.13 eV on average and up to 0.5, 32 changes of volume by 0.6 Å³ and up to 3.8, with transition metals' the worst, and 18 bindings with a vacancy by 0.07 eV and up to 0.2, and all three heats at saturation were 0.3 to 0.7 eV too high; no compound was checked."}, "notes": ["One atom of In took the place of one of Si or Ni or Co in a supercell of 96 atoms that repeats every 10.6 Å, and the atoms were relaxed in the fixed cell. Each of three unlike sites was calculated.", "No site between the atoms was calculated. Each relaxation kept its starting symmetry, so a lower form with less would have been missed. Zero-point motion and the entropy of vibrations are left out."], "structure": {"cell": {"a": 5.324}, "sites": [["Co", "3c", 0, 0.5, 0.5], ["Ni", "1a", 0, 0, 0], ["Si", "8g", 0.2521, 0.2521, 0.2521]], "relaxed_in": "r²SCAN", "starting_structure": "an ordered model of a disordered alloy, made by putting other elements into a structure from the Materials Project or the Crystallography Open Database and relaxing it with the learned potential PET-OMat"}, "values": {"replaces": "Si", "heat_of_solution_from_its_element_eV": 1.69, "chemical_potential_of_the_replaced_atom_for_that_heat_from_its_element_eV": -0.3, "heat_of_solution_at_saturation_eV": 1.69, "change_of_volume_Å3_per_solute_atom": 10.6, "strongest_binding_with_a_neighbouring_vacancy_eV": 0.87, "that_vacancy_is_of": "Co"}, "ground_state": {"method": "r²SCAN", "program": "dft", "energy_above_hull_meV_per_atom": 0, "magnetic_order": "none"}, "notes_on_the_results": {"notes": ["Its heat of solution on Si is 1.69 eV, counted from tetragonal In (space group I4/mmm). That is for the growth of the host that favours the solute most, with a chemical potential, counted from the element at 0 K, of −0.30 eV for Si, in equilibrium with solid CoNiSi₄ from the Materials Project and solid CoSi from the Materials Project. It would be 3.15 eV on Ni and 3.40 eV on Co, in the growth that favours each. So those differences aren't site preferences. In a growth in which the host is poorest in Si, the In prefers the site of Si to that of Ni by 2.24 eV. In a growth in which the host is poorest in Ni, the In prefers the site of Si to that of Ni by 1.16 eV. In a growth in which the host is poorest in Co, the In prefers the site of Si to that of Ni by 1.33 eV. None of the compounds of In that were calculated would form first in that growth, so the heat at saturation is the same. The higher that is, the less dissolves.", "Relaxing moves the nearest atoms: 3 Co by 0.15 Å outwards on average; 1 Ni by 0.16 Å outwards; 6 Si by 0.06 Å outwards on average. By the cell's stress and the host's bulk modulus, each atom of In would swell the crystal by 10.6 Å³, or 85% of a mean atom's volume. For the fixed cell's strain, 0.04 eV has been taken off its energy there. For so large a misfit, larger cells changed the heats by up to 0.2 eV in our tests. No moment was put on the solute.", "Its binding energy with a vacancy of Co at 2.30 Å is 0.87 eV, so they attract. There the In, which is on Si, moves 0.36 Å towards the empty site, which is 15% of the way. With other neighbours it is 0.83 eV for Ni at 2.32 Å, 0.19 eV for Si at 2.68 Å and 0.18 eV for Si at 2.64 Å. Each is counted from the solute and the vacancy in cells of their own, with every cell corrected for its strain. A lone vacancy takes 1.78 eV on Co, 1.78 eV on Ni and 2.08 eV on Si, in the growth for which the heat of solution is given."]}, "run_times": {"this_property": ["Choice of a supercell: 3 s on 16 vCPUs (AMD EPYC).", "r²SCAN single point, 3 runs (12 atoms, 1,024 k-points): 12 to 16 s each on 4 vCPUs (AMD EPYC), summing to 41 s.", "r²SCAN single point, 20 runs: from 41 s (96 atoms, 3×3×3 k-mesh, spin-polarised) to 4.9 min (95 atoms, 128 k-points) on 16 vCPUs (AMD EPYC), summing to 47 min.", "r²SCAN relaxation in a fixed cell, 20 runs (3×3×3 k-mesh): from 30 s to 3.0 min (both of those: 96 atoms, 4 steps) on 16 vCPUs (AMD EPYC), summing to 27 min.", "Together these used 20 vCPU-hours.", "Its runs, timed or not, include those on the perfect crystal, but not any shared ones behind its elements' energies and its competing phases."]}}